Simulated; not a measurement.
{"material": "amorphous Ge₄₃Si₂₇Te₃₀", "family": "selector and phase-change alloys", "design": {"base": "Ge", "second": "Te", "second_percent": 30, "third": "Si", "third_percent": 27, "fourth": null, "fourth_percent": 0}, "nominal_atomic_percent": {"Ge": 43.0, "Si": 27.0, "Te": 30.0}, "method": "One cell of this glass, which learned potentials quenched from the melt and DFT then relaxed. One cell's values scatter about the glass's. The melts were cooled under a load, which was chosen to bring six trial glasses near their measured densities. So fast a quench leaves more disorder than a real glass has, and the composition may really crystallise or unmix. VASP then calculated the cells in r²SCAN+rVV10 at one k-point, without spin. A cell counts as relaxed if no force is over 0.15 eV/Å. A learned potential proposes how the ions follow a strain or a field, and directions in which it slides are pinned. That can leave one cell's modulus a fifth too high. The moduli are Voigt's averages, an upper bound. Neighbours are counted within 0.4 Å of the sum of their covalent radii but not across four-membered rings, and their means are over the atoms. The mean bond length averages each kind of bond's median. The formation energy is from the elements' crystals and molecules, whose runs had their own cutoff and k-meshes, with no correction. The electrons' responses are plain r²SCAN's. The spectrum is of independent electrons on a finer mesh, with the empty bands raised by HSE06's shift. Tauc's line is fitted where α is 100,000 to 400,000 per cm. The index is at 1550 nm, from that spectrum alone. The index leaves out the defects' absorption, below the Tauc gap or under 0.25 eV in r²SCAN. A nearly gapless cell's index can be a fifth from the others'.", "check_against_measurements": {"summary": "Against measurements on chalcogenide films and glasses, this method's mean error, and its root-mean-square error in a change, were: density 3% low and 4% (32 cases, and 1 with no value); Young's modulus 14% low and 20% (32 cases); index 7% high and 11% (18 cases); dielectric constant κ 4% high and 24% (8 cases, and 2 with no value); Tauc gap 22% low and 29% (27 cases). Over amorphous materials of all sorts, they were 1% high and 2% for 50 bond lengths, and 1% high and 13% for 53 coordination numbers. Between like materials the Tauc gap did no better than predicting no change. There were too few cases to judge dielectric constant κ. No formation energy or thermal conductivity was compared.", "properties": {"density": {"bar": "met", "least_change_taken_as_resolved": "10%"}, "Young's modulus": {"bar": "missed, with an error in a change of 20%, against a bar of 13% and 44% for predicting no change", "least_change_taken_as_resolved": "22%"}, "refractive index": {"bar": "missed, with an error in a change of 11%, against a bar of 3.5% and 22% for predicting no change", "least_change_taken_as_resolved": "13%"}, "mean bond length": {"bar": "missed, with an error in a change of 2.7% among films, against a bar of 2% and 22% for predicting no change", "least_change_taken_as_resolved": "4%"}, "mean coordination number": {"bar": "missed, with an error in a change of 13% (15% among films), against a bar of 10% and 69% for predicting no change", "least_change_taken_as_resolved": "17%"}}, "failed": {"Tauc gap, between like materials": "an error in a change of 29%, against a bar of 9% and 24% for predicting no change"}}, "atoms_in_the_cell": {"Ge": 43, "Si": 27, "Te": 30}, "density_g_per_cm3": 4.558, "youngs_modulus_gpa": 44.461, "mean_coordination": 3.36, "mean_bond_length_angstrom": 2.492, "formation_energy_ev_per_atom": 0.118, "static_dielectric_constant": 19.325, "refractive_index": 3.923, "tauc_gap_ev": 0.941, "bulk_modulus_gpa": 27.621, "shear_modulus_gpa": 18.049, "electronic_dielectric_constant": 13.787, "hse06_gap_between_levels_at_gamma_ev": 0.89, "failures": [], "structure_from_the_learned_potential": {"cubic_cell_side_angstrom": 14.107, "positions_angstrom": {"Ge": [[7.133, 13.843, 7.792], [9.42, 11.336, 8.631], [0.751, 1.225, 3.555], [1.072, 7.461, 2.335], [9.287, 0.659, 6.736], [13.121, 13.431, 8.509], [7.047, 2.546, 2.159], [8.946, 8.648, 5.856], [10.31, 7.694, 4.118], [7.203, 3.262, 10.639], [5.58, 1.651, 5.587], [10.662, 13.532, 8.406], [4.851, 8.098, 7.407], [0.482, 13.672, 6.441], [6.548, 5.281, 5.272], [4.621, 6.778, 5.277], [9.268, 6.063, 2.613], [7.881, 10.644, 5.077], [3.499, 10.239, 0.127], [13.537, 11.435, 9.961], [9.387, 0.134, 4.298], [4.853, 2.655, 1.161], [4.929, 3.747, 13.021], [9.125, 3.095, 7.288], [6.624, 6.755, 8.456], [4.072, 11.967, 6.446], [5.042, 8.025, 3.232], [12.611, 4.891, 3.957], [0.898, 5.436, 3.71], [6.686, 3.429, 6.856], [7.01, 0.713, 3.724], [11.573, 7.353, 0.234], [9.985, 5.416, 7.043], [9.826, 11.794, 4.146], [11.238, 1.282, 2.987], [5.442, 10.469, 7.787], [5.871, 4.465, 8.952], [7.181, 4.828, 2.988], [9.444, 2.918, 9.73], [9.846, 0.625, 10.348], [2.38, 8.941, 10.189], [5.237, 10.857, 10.269], [11.426, 5.187, 1.745]], "Si": [[8.679, 2.439, 0.452], [10.868, 2.931, 1.166], [13.195, 7.083, 7.186], [3.12, 8.706, 2.02], [4.835, 0.019, 7.099], [2.73, 5.281, 5.416], [13.996, 7.413, 0.263], [5.46, 13.263, 2.688], [10.26, 6.376, 9.259], [11.462, 8.737, 2.302], [11.792, 8.08, 8.763], [1.978, 12.177, 7.552], [11.655, 6.337, 5.559], [8.011, 6.603, 6.532], [1.852, 11.283, 9.751], [6.09, 6.538, 1.688], [6.109, 10.142, 3.562], [7.484, 11.557, 7.236], [3.687, 4.283, 2.485], [2.272, 5.454, 7.752], [12.689, 9.244, 10.584], [4.476, 11.682, 4.118], [10.496, 9.539, 7.464], [10.929, 0.361, 12.439], [7.61, 13.893, 10.161], [2.649, 7.714, 8.194], [0.535, 8.311, 11.509]], "Te": [[11.75, 11.172, 5.917], [3.448, 12.532, 11.265], [1.004, 8.666, 6.508], [7.653, 4.311, 13.024], [3.337, 2.852, 4.842], [4.584, 8.645, 11.58], [13.983, 4.909, 8.246], [5.756, 1.154, 11.17], [3.681, 0.334, 1.341], [13.654, 9.287, 3.385], [12.342, 2.251, 13.343], [3.384, 4.026, 9.508], [8.962, 14.083, 14.037], [4.173, 6.099, 0.09], [10.44, 10.974, 1.741], [6.516, 11.33, 1.353], [0.657, 5.972, 12.4], [1.236, 3.586, 1.851], [11.091, 4.6, 10.831], [7.796, 11.454, 10.977], [12.745, 12.588, 12.266], [8.157, 7.627, 0.738], [13.062, 13.683, 2.319], [2.486, 0.609, 8.141], [8.244, 7.586, 10.299], [13.878, 0.752, 10.583], [11.107, 9.85, 12.446], [0.747, 9.769, 13.599], [2.397, 11.081, 2.844], [12.671, 2.445, 4.933]]}}, "structure_relaxed_by_dft": {"cubic_cell_side_angstrom": 14.109, "positions_angstrom": {"Ge": [[7.148, 13.819, 7.805], [9.453, 11.344, 8.573], [0.784, 1.174, 3.498], [1.201, 7.434, 2.275], [9.262, 0.683, 6.687], [13.084, 13.454, 8.45], [7.029, 2.552, 2.133], [8.971, 8.652, 5.885], [10.306, 7.683, 4.119], [7.177, 3.173, 10.641], [5.621, 1.662, 5.606], [10.657, 13.529, 8.294], [4.895, 8.166, 7.383], [0.467, 13.558, 6.405], [6.547, 5.327, 5.242], [4.628, 6.834, 5.245], [9.278, 6.046, 2.606], [7.863, 10.633, 5.105], [3.455, 10.289, 14.009], [13.406, 11.462, 9.94], [9.346, 0.117, 4.268], [4.807, 2.657, 1.197], [4.863, 3.685, 13.028], [9.106, 3.101, 7.282], [6.6, 6.742, 8.453], [4.144, 11.91, 6.542], [5.008, 8.066, 3.189], [12.674, 4.89, 3.94], [0.977, 5.425, 3.669], [6.684, 3.469, 6.844], [6.985, 0.731, 3.712], [11.617, 7.329, 0.252], [10.022, 5.377, 6.993], [9.806, 11.787, 4.168], [11.221, 1.27, 2.998], [5.439, 10.479, 8.082], [5.857, 4.447, 8.974], [7.155, 4.856, 2.946], [9.437, 2.931, 9.72], [9.92, 0.639, 10.276], [2.386, 8.995, 10.167], [5.226, 11.346, 10.574], [11.45, 5.164, 1.747]], "Si": [[8.684, 2.426, 0.432], [10.864, 2.911, 1.165], [13.242, 7.089, 7.161], [3.133, 8.873, 1.965], [4.833, 0.013, 7.095], [2.788, 5.277, 5.386], [14.038, 7.359, 0.25], [5.413, 13.256, 2.747], [10.283, 6.385, 9.2], [11.466, 8.722, 2.304], [11.819, 8.089, 8.713], [2.038, 12.193, 7.618], [11.697, 6.332, 5.536], [8.035, 6.589, 6.542], [1.739, 11.319, 9.81], [6.067, 6.576, 1.644], [6.103, 10.158, 3.567], [7.443, 11.507, 7.284], [3.663, 4.296, 2.588], [2.282, 5.455, 7.735], [12.699, 9.21, 10.553], [4.46, 11.669, 4.197], [10.57, 9.592, 7.412], [10.96, 0.345, 12.385], [7.705, 13.842, 10.174], [2.709, 7.711, 8.197], [0.551, 8.279, 11.465]], "Te": [[11.855, 11.135, 5.782], [2.814, 12.615, 11.617], [1.075, 8.586, 6.433], [7.594, 4.278, 13.006], [3.293, 2.778, 4.92], [4.525, 8.898, 11.69], [14.003, 4.914, 8.257], [5.768, 1.022, 11.184], [3.665, 0.304, 1.342], [13.681, 9.176, 3.392], [12.346, 2.238, 13.334], [3.365, 4.028, 9.53], [8.964, 14.085, 13.988], [4.149, 6.083, 0.076], [10.458, 10.979, 1.758], [6.517, 11.388, 1.374], [0.586, 5.921, 12.334], [1.236, 3.533, 1.815], [11.076, 4.635, 10.831], [8.224, 11.458, 10.955], [12.736, 12.552, 12.337], [8.191, 7.597, 0.701], [13.046, 13.644, 2.342], [2.566, 0.579, 8.258], [8.27, 7.625, 10.226], [13.725, 0.855, 10.455], [11.192, 9.758, 12.487], [0.726, 9.733, 13.583], [2.297, 11.077, 3.088], [12.689, 2.439, 4.911]]}}, "run_times": ["melt and quench on a learned NEP in LAMMPS, and an anneal on PET-MAD-S 1.6, 6 runs (100 atoms): 1,235 to 1,450 s each on 4 vCPUs (AMD EPYC).", "r²SCAN+rVV10 relaxation in VASP, 6 runs (100 atoms): 459 to 1,495 s each on 16 vCPUs (AMD EPYC).", "r²SCAN response to a field in VASP, with no result: 116 s on 16 vCPUs (AMD EPYC).", "r²SCAN+rVV10 elastic constants in VASP, 6 runs (100 atoms): 616 to 2,011 s each on 16 vCPUs (AMD EPYC, Intel Xeon).", "HSE06 levels in VASP, 4 runs (100 atoms): 132 to 181 s each on 16 vCPUs (AMD EPYC, Intel Xeon).", "r²SCAN optical spectrum in VASP, 4 runs (100 atoms): 396 to 774 s each on 16 vCPUs (AMD EPYC, Intel Xeon).", "r²SCAN response to a field in VASP, 3 runs (100 atoms): 967 to 3,186 s each on 16 vCPUs (AMD EPYC, Intel Xeon).", "r²SCAN+rVV10 force constants in VASP, 3 runs (100 atoms): 424 to 649 s each on 16 vCPUs (AMD EPYC, Intel Xeon)."]}